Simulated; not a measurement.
{"formula": "CaCoN3", "space_group": "C2/m", "property": "electric field gradients and quadrupole couplings", "method": {"name": "r²SCAN", "program": "dft", "known_error": "In our tests on 74 crystals, none a known magnet or with a U, 83 quadrupole couplings lay typically 10% from the measured ones, but small ones can be far off, and in four salts with nearly degenerate d orbitals Fe's Mössbauer splittings were mostly 1.6 to 3 times too large."}, "notes": ["The gradients are for atoms at rest. Vzz is the tensor's principal value of largest size. A coupling is the size of eQVzz/h, for the isotope's tabulated quadrupole moment Q (Stone, IAEA, INDC(NDS)-0833, 2021). A site's number counts its element's sites in the structure's order.", "The gradients are those of the magnetic state, whose order, uneven filling of the orbitals or slight distortion can give a site a gradient or an asymmetry that the structure's symmetry forbids. Where it makes a site's atoms differ, the largest is given. An NQR line leaves out the hyperfine field of that order, which would split it.", "The remaining notes are on the crystal's structure and ground state.", "r²SCAN can choose the wrong magnetic order, or give one to a crystal that really has none."], "caution": "The crystal's structure or ground state is in some doubt; see the notes after the results.", "structure": {"cell": {"a": 11.216, "b": 3.69, "c": 7.451, "beta": 107.27}, "sites": [["Ca", "4i", 0.1752, 0, 0.3034], ["Co", "4i", 0.4557, 0, 0.3474], ["N", "4i", 0.3524, 0, 0.9481], ["N", "4i", 0.3769, 0, 0.5298], ["N", "4i", 0.3906, 0, 0.1108]], "relaxed_in": "r²SCAN", "starting_structure": "a calculated one from the Open Quantum Materials Database"}, "values": {"sites": {"Ca": {"Vzz_1e21_V_per_m2": -1.49, "asymmetry": 0.66, "isotope": "43Ca", "quadrupole_coupling_size_MHz": 1.47, "highest_NQR_line_MHz": 0.301}, "Co": {"Vzz_1e21_V_per_m2": -9.09, "asymmetry": 0.52, "Vzz_axis": "towards a neighbouring N", "isotope": "59Co", "quadrupole_coupling_size_MHz": 92.3, "highest_NQR_line_MHz": 19.2}, "N1": {"Vzz_1e21_V_per_m2": 2.85, "asymmetry": 0.37, "isotope": "14N", "quadrupole_coupling_size_MHz": 1.41, "highest_NQR_line_MHz": 1.19}, "N2": {"Vzz_1e21_V_per_m2": -3.05, "asymmetry": 0.3, "isotope": "14N", "quadrupole_coupling_size_MHz": 1.51, "highest_NQR_line_MHz": 1.24}, "N3": {"Vzz_1e21_V_per_m2": -5.1, "asymmetry": 0.6, "isotope": "14N", "quadrupole_coupling_size_MHz": 2.52, "highest_NQR_line_MHz": 2.27}}}, "ground_state": {"method": "r²SCAN", "program": "dft", "energy_above_hull_meV_per_atom": 29, "magnetic_order": "antiferromagnetic"}, "notes_on_the_results": {"notes": ["By Löwdin's projections, Co's d orbitals hold 7.57 electrons, and dxy + dx²−y² − (dxz + dyz)/2 − dz² is +0.05, with z along the axis of Vzz. These counts move charge from anions to cations, so they compare only between sites with like neighbours, and to about 0.03 electron. A positive imbalance makes Vzz more positive, but uneven p orbitals, which aren't counted, often outweigh it.", "The remaining notes are on the crystal's structure and ground state.", "Without a U, the gap in r²SCAN of a compound with moments on an open d shell can be several times too narrow."]}, "run_times": {"this_property": ["r²SCAN single point with electric field gradients (20 atoms, 144 k-points, spin-polarised): 30 s on 16 vCPUs (AMD EPYC).", "r²SCAN single point (20 atoms, 144 k-points, spin-polarised): 41 s on 16 vCPUs (AMD EPYC).", "Together these used 19 vCPU-minutes."]}}